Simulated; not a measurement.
{"formula": "W4BeB3", "space_group": "Pmm2", "property": "optical response and colour of a metal", "method": {"name": "r²SCAN", "program": "dft", "known_error": "In our tests on 21 metals, its reflectance near 633 nm missed the measured one by 4 percentage points in the median, but by 19 to 28 in copper, TiN and AuAl₂, and in an earlier test by 38 in VN."}, "notes": ["The spectrum is that of independent particles, without local fields or spin–orbit coupling. The free electrons' damping isn't calculated, but taken as 0.1 eV. The transitions between bands are smeared by 0.1 eV, and their lifetimes, which would smooth peaks and dips, are left out.", "A reflectance is a flat surface's at normal incidence, and the colour is that of its mirror reflection in daylight. They and ε are means over polarisations. The film is free-standing and has that mean ε, and the sunlight is AM1.5G. The sphere is far smaller than the wavelength, and a value for a range is a mean over photon energy.", "The lowest plasmon is taken as the first energy at which ε₁ rises through zero with an ε₂ under 2, or under 5 if that zero is sharp."], "values": {"unscreened_plasma_energy_of_free_electrons_eV": 6.22, "least_unscreened_plasma_energy_over_polarisations_eV": 5.6, "polarisation_of_plasmon_and_onset": "along a", "lowest_plasmon_eV": null, "interband_onset_eV": null, "reflectance_percent": {"450 nm": 50, "550 nm": 51, "633 nm": 58, "650 nm": 60}, "permittivity_at_633_nm": {"ε1": -4.8, "ε2": 19}, "interband_ε2": {"0.5 eV": 72, "0.75 eV": 41, "1 eV": 34, "1.25 eV": 27, "1.5 eV": 24, "2 eV": 18, "3 eV": 14, "5 eV": 13}, "plasmonic_quality_−ε1/ε2_at_633_nm": 0.25, "colour_CIELAB": {"L*": 78, "a*": 2, "b*": 2, "C*": 3}, "sunlight_absorbed_by_an_opaque_piece_percent": 36, "daylight_through_a_10_nm_film_percent": 25, "width_of_hyperbolic_range_eV": 0.0, "absorption_of_a_small_sphere_in_water_um2_per_um3": {"400 to 700 nm": 15, "700 to 1350 nm": 4.4}, "mean_interband_ε2_from_800_to_2500_nm": 36}, "structure": {"cell": {"a": 3.131, "b": 3.173, "c": 8.507}, "sites": [["W", "1a", 0, 0, 0], ["W", "1b", 0, 0.5, 0.4944], ["W", "1c", 0.5, 0, 0.2868], ["W", "1d", 0.5, 0.5, 0.7933], ["Be", "1a", 0, 0, 0.7078], ["B", "1b", 0, 0.5, 0.2042], ["B", "1c", 0.5, 0, 0.5775], ["B", "1d", 0.5, 0.5, 0.0819]], "relaxed_in": "r²SCAN", "starting_structure": "a calculated one from the Alexandria database"}, "ground_state": {"method": "r²SCAN", "program": "dft", "energy_above_hull_meV_per_atom": 9, "magnetic_order": "none"}, "notes_on_the_results": {"notes": ["The free electrons' plasma energy is 6.22 eV (6.9 along a, 5.6 along b and 6.1 along c). The plasmon is given for light polarised along a, where the crystal conducts best. That polarisation's ε₁ first rises through zero at 3.31 eV, but with an ε₂ of 9.0 that is too damped to count as a plasmon. That polarisation has no plasmon up to 24 eV.", "For light polarised along a, the ε₂ of the transitions between bands is already over 1 at 0.3 eV, the lowest energy that is looked at, so no onset is given.", "At 633 nm, depending on the polarisation, it reflects 61% along a, 61% along b and 52% along c, a contrast of 9 points.", "The absorption of a small sphere of it in water has no strong, clear peak between 0.5 and 5 eV, but rises to 32 μm² per μm³ by 5 eV. The sphere's plasmon needs ε₁ near −3.5 and a small ε₂.", "From 2.11 eV to 3.31 eV, ε₁ is negative for one polarisation and positive for another, and that is the widest of several such stretches. But to count as hyperbolic it has to be larger in size than ε₂ in both, and no such range is 0.05 eV wide. Within that stretch it comes nearest at 2.85 eV, where ε is −3.8 + 13i along a, 0.82 + 16i along b and 4.3 + 14i along c."]}, "run_times": {"this_property": ["r²SCAN single point with independent-particle optics (8 atoms, 704 k-points, 352-point k-mesh for the optics, 85 bands, k·p interpolation between the k-points): 41 s on 4 vCPUs (AMD EPYC)."]}}